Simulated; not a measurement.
{"property": "XPS core-level shifts at a defect", "host": "Hf₀.₅Zr₀.₅O₂ in hafnia's polar orthorhombic form, with Hf and Zr in alternate (001) planes", "formula": "HfZrO4", "space_group": "Pc", "defect": "Ga on a site of Hf next to Y on a site of Zr", "symbol": "Ga_Hf–Y_Zr(0)", "charge": 0, "series": ["Core-level shifts of Ga in Hf₀.₅Zr₀.₅O₂ in hafnia's polar orthorhombic form, with Hf and Zr in alternate (001) planes", "Core-level shifts of Y in Hf₀.₅Zr₀.₅O₂ in hafnia's polar orthorhombic form, with Hf and Zr in alternate (001) planes", "Core-level shifts of the host's atoms around a guest on a site of Hf next to Y on a site of Zr in Hf₀.₅Zr₀.₅O₂ in hafnia's polar orthorhombic form, with Hf and Zr in alternate (001) planes"], "method": "Every value is calculated by DFT, and not measured, in the plane-wave PAW program VASP 6.6.1. The cell has 144 sites, on a lattice from r²SCAN in our DFT code, with one mean-value k-point, a cutoff of 410 eV, a finer grid for the density than usual and the PAW files Ga_d_GW, Hf_sv_GW, O, Y_sv and Zr_sv. The start is the lowest state of this charge in an earlier search of many sites, shapes and spins, in r²SCAN and HSE06. Its relaxation is in the meta-GGA r²SCAN, as a closed shell. That state's bonds, charges and core levels are used to choose at most three atoms, within 5.5 Å of the defect. On that structure, r²SCAN, the screened hybrid HSE06 and the GGA PBEsol give each one's binding energy as the difference of two total energies (ΔSCF), without and with a whole core hole. Its electron leaves the cell, the valence electrons relax, and the atoms and the other core electrons are held. The hole has no spin, and there is no spin–orbit coupling. Such an energy holds a constant of the PAW file, so only its shift is given, from a reference in the same supercell. Our own code aligns each cell with the perfect one by its far atoms' core levels, and takes out the potential of a charged defect's images, as Kumagai and Oba's point charges (Phys. Rev. B 89, 195205) in the crystal's calculated static permittivity. Bader charges are from critic2, with the smooth valence density summed in the whole density's basins, so they can differ from all-electron ones. The warm-ups start from neutral atoms' density, which in a charged cell draws a harmless warning from VASP's mixer (BRMIX).", "definitions": "A positive shift is to a higher binding energy. It's that between two peaks of one sample, with one Fermi level, in the limit of few defects. A defect that moves the Fermi level also moves all the peaks together, which isn't counted. A charged defect's own potential is counted, with no screening by free carriers or by a nearby defect of the other sign. The initial-state part is from the Kohn–Sham core level in the ground state, and the screening part is the rest, which is negative where the electrons screen the hole better than at the reference. The final state is the one that an SCF with a closed shell reached, and there are no satellites, widths or intensities. Few atoms lie beside a dilute defect, so a shift doesn't show that its peak could be seen. A small v is a vacancy.", "lab_check": "This method missed its lab check, whose mark was a mean miss of 25%. On 36 shifts of a host's atom with one or two known bonds changed, r²SCAN's mean miss was 0.63 eV, or 56% of the measured shifts' mean size (59% in HSE06 and 52% in PBEsol). Of the 34 that were measured at 0.3 eV or more, it gave 33 the right sign and 1 almost no shift, but it gave the smaller shift of Si–H in silicon the wrong sign. All are lines of O, C, Si, Ge or As, so no metal's line was checked, and none was measured at a lone defect in a bulk crystal. They are of the same bond at a surface, at an interface or in a film, where its strain, screening and charge differ. Our shift was too large in 13 of the 14 where our defect was charged (mostly O–H), and too small in 15 of the 22 where it was neutral. On 6 shifts between two forms of a guest, mostly in heavily doped or implanted samples, r²SCAN's mean miss was 2.55 eV (89%), with every sign right. Most of that miss is from two shifts in SiO₂ between forms of opposite charge, which it made about 2.5 times too large.", "known_error": "In our tests in r²SCAN, a cell about twice as large moved 35 shifts at 16 charged defects by a mean 0.02 eV (1.5% of their mean size) and at most 0.08, and 12 shifts at 6 neutral ones by a mean 0.04 eV (6%) and at most 0.15, at a deep defect in silicon. A cutoff of 600 eV with harder PAW files for the light elements moved 20 shifts by a mean 0.01 eV (0.7%). Like atoms' core levels in the perfect cells differ by up to 0.04 eV, and mostly by under 0.01, so a shift of under 0.1 eV means little. Searching 61 defects again, with three times the random moves, found a lower state at 7 of their 183 stable charges (4%).", "lines": [{"line": "Ga 2p", "atom": "Ga1", "which": "the defect's own Ga", "neighbours_in_r²SCAN": "6 O at 1.87 to 2.30 Å", "Bader_charge_in_r²SCAN_e": 1.98, "against": "the line of Ga_Hf(-1) in the same crystal", "shift_eV": {"r²SCAN": 0.31, "HSE06": 0.31, "PBEsol": 0.3}, "agreement_between_methods": "The three methods agree on the sign. They span 0.01 eV, or 3% of their mean size.", "parts_in_r²SCAN_eV": {"initial_state": 0.27, "screening": 0.04}, "alignment_and_images_included_in_r²SCAN_eV": 0.07, "reference_sites_in_r²SCAN": [{"neighbours": "6 O at 1.95 to 2.25 Å", "Bader_charge_e": 1.98}]}, {"line": "Y 3d", "atom": "Y2", "which": "the defect's own Y", "neighbours_in_r²SCAN": "8 O at 2.17 to 3.00 Å", "Bader_charge_in_r²SCAN_e": 2.26, "against": "the line of Y_Hf(-1) in the same crystal", "shift_eV": {"r²SCAN": 0.28, "HSE06": 0.3, "PBEsol": 0.27}, "agreement_between_methods": "The three methods agree on the sign. They span 0.03 eV, or 11% of their mean size.", "parts_in_r²SCAN_eV": {"initial_state": 0.27, "screening": 0.01}, "alignment_and_images_included_in_r²SCAN_eV": 0.05, "reference_sites_in_r²SCAN": [{"neighbours": "7 O at 2.16 to 2.35 Å", "Bader_charge_e": 2.24}]}, {"line": "O 1s", "atom": "O4", "which": "the O whose bonds the defect changes most, or one of several such, which is on or near a site of its own, 1.9 Å from the nearest part of the defect", "neighbours_in_r²SCAN": "1 O at 1.50 Å, 1 Ga at 1.94 Å and 1 Zr at 2.32 Å", "Bader_charge_in_r²SCAN_e": -0.71, "against": "the line of O on the same kind of site in the perfect crystal", "note": "With the hole the far atoms feel only part of the charge that they do of a hole in the perfect crystal (72% in PBEsol). So some charge may have fallen towards that hole, or another final state may lie close by, and this shift is less sure.", "shift_eV": {"r²SCAN": 2.64, "HSE06": 2.81, "PBEsol": 2.47}, "shift_from_the_mean_line_of_all_its_sites_eV": {"r²SCAN": 2.42, "HSE06": 2.57, "PBEsol": 2.25}, "agreement_between_methods": "The three methods agree on the sign. They span 0.34 eV, or 13% of their mean size.", "parts_in_r²SCAN_eV": {"initial_state": 2.66, "screening": -0.02}, "alignment_and_images_included_in_r²SCAN_eV": -0.14, "reference_sites_in_r²SCAN": [{"share": 0.25, "neighbours": "2 Hf at 2.12 to 2.24 Å and 2 Zr at 2.15 to 2.26 Å", "Bader_charge_e": -1.34, "shift_from_the_mean_eV": 0.21}, {"share": 0.25, "neighbours": "2 Hf at 2.13 to 2.25 Å and 2 Zr at 2.13 to 2.26 Å", "Bader_charge_e": -1.35, "shift_from_the_mean_eV": 0.23}, {"is_this_atom's": true, "share": 0.25, "neighbours": "2 Hf at 2.04 to 2.13 Å and 1 Zr at 2.17 Å", "Bader_charge_e": -1.33, "shift_from_the_mean_eV": -0.22}, {"share": 0.25, "neighbours": "2 Zr at 2.04 to 2.16 Å and 1 Hf at 2.13 Å", "Bader_charge_e": -1.32, "shift_from_the_mean_eV": -0.22}]}], "structure_in_r²SCAN": {"shape": "One Ga lies 0.40 Å from a 7-fold site of Hf, with 6 O at 1.87 to 2.30 Å. One Y lies on a 7-fold site of Zr, with 8 O at 2.17 to 3.00 Å. Those two atoms are 3.61 Å apart. Of the host's other atoms, these have drawn together: O–O from 2.72 to 1.50 Å. Of the host's other atoms, these have drawn apart: Hf–O from 2.14 to 3.17 Å.", "largest_force_eV_per_Å": 0.03, "triplet_above_the_closed_shell_at_this_structure_and_k_point_eV": 3.38, "nearest_and_most_shifted_atoms": {"columns": "atom, x, y and z (Å from the defect's middle), Bader charge (e), and initial-state shift (eV; Ga 2p, O 1s, Y 3d and Zr 3d) from its own site in the perfect crystal, or for one of the defect's own atoms from its reference", "rows": ["Ga1 -1.114 -0.138 1.412 +1.98 +0.27", "Y2 1.114 0.138 -1.412 +2.26 +0.27", "O3 -2.548 -0.895 2.349 -1.32 +0.15", "O4 -1.244 1.496 0.368 -0.71 +2.66", "O5 -0.214 -1.205 0.008 -1.35 -0.22", "O6 0.099 -1.294 2.486 -1.33 -0.01", "O7 -0.676 1.052 2.993 -1.31 -0.10", "O8 2.009 1.928 -2.246 -1.33 -0.44", "O9 2.526 -0.936 -0.085 -1.36 -0.28", "O10 -0.016 -1.319 -2.710 -1.36 -0.31", "O11 -0.669 1.198 -2.322 -1.31 -0.34", "O12 0.253 1.394 0.383 -0.77 +2.38", "O13 2.736 -0.932 -2.736 -1.35 -0.17", "O14 -2.896 -0.971 -0.209 -1.30 -0.42", "O15 2.971 1.720 0.333 -1.34 +0.26", "Zr16 -1.516 -2.260 3.698 +2.68 -0.05"]}, "references": {"Ga_Hf(-1)": "One Ga lies on a 7-fold site of Hf, with 6 O at 1.95 to 2.25 Å.", "Y_Hf(-1)": "One Y lies on a 7-fold site of Hf, with 7 O at 2.16 to 2.35 Å."}, "primitive_cell_Å": ["0.0000 5.0511 0.0000", "-0.0077 0.0000 5.0781", "5.2654 0.0000 -0.0080"], "supercell_matrix": [[-2, 1, -1], [1, -2, -1], [-1, -2, 1]], "nearest_image_Å": 12.5}, "run_times": ["r²SCAN relaxation in VASP, with core levels and a triplet's single point, 3 runs (144 atoms): 773 to 2,058 s each on 16 vCPUs (AMD EPYC).", "r²SCAN relaxation of the perfect cell in VASP, with core levels (144 atoms): 273 s on 16 vCPUs (Intel Xeon).", "r²SCAN single point in VASP, and its Bader charges in critic2, 4 runs (144 atoms): 282 to 810 s each on 16 vCPUs (AMD EPYC, Intel Xeon).", "r²SCAN single points without a core hole and with each, in VASP, from a semilocal warm-up, 4 runs (144 atoms): 418 to 1,582 s each on 16 vCPUs (AMD EPYC, Intel Xeon).", "HSE06 single point without a core hole, in VASP, from a semilocal warm-up, 4 runs (144 atoms): 1,136 to 1,472 s each on 16 vCPUs (AMD EPYC, Intel Xeon).", "HSE06 single point with a core hole, in VASP, from a semilocal warm-up, 9 runs (144 atoms): 1,108 to 1,875 s each on 16 vCPUs (AMD EPYC, Intel Xeon).", "PBEsol single points without a core hole and with each, in VASP, from a semilocal warm-up, 4 runs (144 atoms): 339 to 683 s each on 16 vCPUs (AMD EPYC).", "PBEsol single point without a core hole, in VASP, from a semilocal warm-up (144 atoms): 182 s on 16 vCPUs (AMD EPYC)."]}